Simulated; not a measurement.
{"material": "amorphous Si₁₁Se₈₁Te₈", "family": "infrared chalcogenide glasses", "design": {"base": "Se", "second": "Te", "second_percent": 8, "third": "Si", "third_percent": 11, "fourth": null, "fourth_percent": 0}, "nominal_atomic_percent": {"Se": 81.0, "Si": 11.0, "Te": 8.0}, "method": "A learned potential (a NEP) cooled 6 melts of about 100 atoms (starting temperature 1200 K) at 0.7 K/ps, under 0.3 GPa, and another, PET-MAD, annealed them. r²SCAN+rVV10 then relaxed each glass's atoms and volume at 0 K. The melts were cooled under a load, which was chosen to bring six trial glasses near their measured densities. So fast a quench leaves more disorder than a real glass has, and the composition may really crystallise or unmix. VASP then calculated the cells in r²SCAN+rVV10 at one k-point, without spin. A cell counts as relaxed if no force is over 0.15 eV/Å. A learned potential proposes how the ions follow a strain or a field, and directions in which it slides are pinned. That can leave one cell's modulus a fifth too high. The moduli are Voigt's averages, an upper bound. Neighbours are counted within 0.4 Å of the sum of their covalent radii but not across four-membered rings, and their means are over the atoms. The mean bond length averages each kind of bond's median. The formation energy is from the elements' crystals and molecules, whose runs had their own cutoff and k-meshes, with no correction. The electrons' responses are plain r²SCAN's. The spectrum is of independent electrons on a finer mesh, with the empty bands raised by HSE06's shift. Tauc's line is fitted where α is 100,000 to 400,000 per cm. The index is at 1550 nm, from that spectrum alone. The index leaves out the defects' absorption, below the Tauc gap or under 0.25 eV in r²SCAN. A nearly gapless cell's index can be a fifth from the others'.", "check_against_measurements": {"summary": "Against measurements on chalcogenide films and glasses, this method's mean error, and its root-mean-square error in a change, were: density 3% low and 4% (32 cases, and 1 with no value); Young's modulus 14% low and 20% (32 cases); index 7% high and 11% (18 cases); dielectric constant κ 4% high and 24% (8 cases, and 2 with no value); Tauc gap 22% low and 29% (27 cases). Over amorphous materials of all sorts, they were 1% high and 2% for 50 bond lengths, and 1% high and 13% for 53 coordination numbers. Between like materials the Tauc gap did no better than predicting no change. There were too few cases to judge dielectric constant κ. No formation energy or thermal conductivity was compared.", "properties": {"density": {"bar": "met", "least_change_taken_as_resolved": "10%"}, "Young's modulus": {"bar": "missed, with an error in a change of 20%, against a bar of 13% and 44% for predicting no change", "least_change_taken_as_resolved": "22%"}, "refractive index": {"bar": "missed, with an error in a change of 11%, against a bar of 3.5% and 22% for predicting no change", "least_change_taken_as_resolved": "13%"}, "mean bond length": {"bar": "missed, with an error in a change of 2.7% among films, against a bar of 2% and 22% for predicting no change", "least_change_taken_as_resolved": "4%"}, "mean coordination number": {"bar": "missed, with an error in a change of 13% (15% among films), against a bar of 10% and 69% for predicting no change", "least_change_taken_as_resolved": "17%"}}, "failed": {"Tauc gap, between like materials": "an error in a change of 29%, against a bar of 9% and 24% for predicting no change"}}, "remarks": ["Tauc's line is fitted to the cells' mean r²SCAN spectrum of independent electrons, raised by that much, where α is 100,000 to 400,000 cm⁻¹."], "density_g_per_cm3": {"mean": 4.084, "standard_error": 0.025, "cells": 6}, "youngs_modulus_gpa": {"mean": 12.218, "standard_error": 0.433, "cells": 6}, "refractive_index": {"mean": 2.599, "standard_error": 0.031, "cells": 4}, "static_dielectric_constant": {"mean": 8.714, "standard_error": 0.376, "cells": 4}, "tauc_gap_ev": {"mean": 1.377, "standard_error": 0.07, "cells": 4}, "mean_coordination": {"mean": 2.227, "standard_error": 0.007, "cells": 6}, "mean_bond_length_angstrom": {"mean": 2.367, "standard_error": 0.001, "cells": 6}, "formation_energy_ev_per_atom": {"mean": -0.066, "standard_error": 0.003, "cells": 6}, "reuss_lower_bound_on_youngs_modulus_gpa": 10.608, "neighbours": {"Se": {"Se": {"number": 1.251, "median_distance_angstrom": 2.362}, "Si": {"number": 0.541, "median_distance_angstrom": 2.292}, "Te": {"number": 0.202, "median_distance_angstrom": 2.573}}, "Si": {"Se": {"number": 3.985, "median_distance_angstrom": 2.292}}, "Te": {"Se": {"number": 2.042, "median_distance_angstrom": 2.573}, "Si": {"number": 0.021, "median_distance_angstrom": 2.551}, "Te": {"number": 0.083, "median_distance_angstrom": 2.773}}}, "spectrum": {"note": "Near and below the gap it includes the defect states that so fast a quench leaves.", "photon_energy_ev": [0.4, 0.9, 1.4, 1.9, 2.4, 2.9, 3.4, 3.9, 4.4], "epsilon_2": [0.0, 0.0, 0.41, 1.158, 3.705, 5.596, 6.539, 6.899, 6.476]}, "notes_on_the_results": {"remarks": ["HSE06's highest filled and lowest empty levels at Γ, which may be a defect's, lie 1.92, 1.12, 1.70, 1.34 eV apart in the cells. It puts the six levels on each side of the gap 0.58 eV further apart, on average, than r²SCAN does.", "The cells' own indices are 2.563, 2.576, 2.566, 2.688, and those cells' mean density is 4.068 g/cm³."]}, "run_times": ["melt and quench on a learned NEP in LAMMPS, and an anneal on PET-MAD-S 1.6, 6 runs (100 atoms): 1,040 to 2,005 s each on 4 vCPUs (AMD EPYC).", "r²SCAN+rVV10 relaxation in VASP, 6 runs (100 atoms): 556 to 3,634 s each on 16 vCPUs (AMD EPYC).", "r²SCAN response to a field in VASP, 4 runs (100 atoms): 1,322 to 3,243 s each on 16 vCPUs (AMD EPYC, Intel Xeon).", "r²SCAN+rVV10 force constants in VASP, 4 runs (100 atoms): 543 to 1,061 s each on 16 vCPUs (AMD EPYC).", "r²SCAN+rVV10 elastic constants in VASP, 6 runs (100 atoms): 719 to 1,521 s each on 16 vCPUs (AMD EPYC).", "HSE06 levels in VASP, 4 runs (100 atoms): 163 to 266 s each on 16 vCPUs (AMD EPYC).", "r²SCAN optical spectrum in VASP, 4 runs (100 atoms): 504 to 692 s each on 16 vCPUs (AMD EPYC, Intel Xeon)."]}